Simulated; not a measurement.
{"formula": "Ti4SnO10", "space_group": "P-1", "property": "Seebeck coefficient against doping and temperature", "of": {"carriers": "holes"}, "method": {"name": "Boltzmann equation at a constant relaxation time, on HSE06's bands with spin–orbit coupling, as our own script fitted them to its levels and r²SCAN's", "program": "The DFT code and BoltzTraP2 26.3.1", "known_error": "In our only tests with gaps over 1 eV in r²SCAN, on three oxides and TiCoSb, whose gaps reach 2.2 eV, it fell short of all 14 measured coefficients, typically by a third. Our checks add no k-points between the lines that a note describes, so a value can occasionally be off by several times what they show, above all where many bands cross near an edge, as in a supercell."}, "notes": ["Each mass is that of one parabolic band with as many holes and the same conductivity or Seebeck coefficient.", "The values without an axis are for grains of all orientations side by side. In so low a symmetry the axes are the conductivity's principal ones, which are found anew at each doping and temperature.", "While one sign of carrier conducts, the coefficient depends on how the relaxation time changes with energy, and not on its length. The second set of values has scattering in proportion to the density of states, which in doped crystals missed measurements by more, nearly always falling short, and sometimes had the wrong sign.", "The highest power factor is sought among the dopings of 10¹⁷ to 10²¹ per cm³ that give the coefficient the carriers' own sign, and leave the Fermi level within 0.5 eV of the gap.", "Doping only moves the Fermi level in the static crystal's bands, which is crude at 10²¹ per cm³. Phonon drag and polarons are left out, and whether the crystal can be so doped or so heated isn't calculated.", "The remaining notes are on the crystal's structure and ground state.", "The gap in r²SCAN is typically 20 to 30% too narrow, by our tests."], "values": {"net_doping_per_cm3": [1e+18, 1e+19, 1e+20, 1e+21], "seebeck_coefficient_microvolt_per_K": {"300 K": [571, 374, 184, 58], "600 K": [658, 460, 266, 105], "900 K": [712, 513, 317, 139]}, "seebeck_coefficient_with_scattering_by_density_of_states_microvolt_per_K": {"300 K": [530, 333, 149, 32], "600 K": [613, 415, 221, 67], "900 K": [662, 463, 268, 93]}, "seebeck_coefficient_by_axis_microvolt_per_K": {"best conducting": {"300 K": [573, 376, 187, 55], "600 K": [660, 462, 268, 104], "900 K": [714, 515, 319, 141]}, "second": {"300 K": [572, 374, 185, 56], "600 K": [658, 460, 266, 104], "900 K": [711, 513, 316, 137]}, "third": {"300 K": [567, 369, 178, 66], "600 K": [654, 456, 262, 108], "900 K": [709, 511, 315, 137]}}, "conductivity_over_relaxation_time_1e18_per_ohm_m_s": {"300 K": [0.015, 0.15, 1.4, 12], "600 K": [0.014, 0.14, 1.4, 12], "900 K": [0.013, 0.13, 1.3, 12]}, "conductivity_over_relaxation_time_by_axis_1e18_per_ohm_m_s": {"best conducting": {"300 K": [0.017, 0.17, 1.7, 15], "600 K": [0.016, 0.16, 1.6, 15], "900 K": [0.016, 0.15, 1.5, 14]}, "second": {"300 K": [0.016, 0.16, 1.6, 14], "600 K": [0.015, 0.15, 1.5, 14], "900 K": [0.014, 0.14, 1.4, 13]}, "third": {"300 K": [0.011, 0.11, 1.1, 8.5], "600 K": [0.0097, 0.097, 0.95, 8.7], "900 K": [0.009, 0.09, 0.89, 8.3]}}, "fermi_level_below_the_valence_band_top_eV": {"300 K": [-0.11, -0.05, 0.02, 0.19], "600 K": [-0.27, -0.15, -0.02, 0.17], "900 K": [-0.46, -0.28, -0.09, 0.15]}, "conductivity_mass_in_electron_masses": {"300 K": [1.9, 1.9, 1.9, 2.3], "600 K": [2.1, 2.1, 2.1, 2.3], "900 K": [2.2, 2.2, 2.2, 2.4]}, "seebeck_mass_in_electron_masses": {"300 K": [1.8, 1.8, 1.8, 2.0], "600 K": [1.8, 1.8, 1.8, 1.9], "900 K": [1.8, 1.8, 1.8, 1.8]}, "highest_power_factor_over_relaxation_time_1e10_W_per_m_K2_s": {"300 K": 5.1, "600 K": 14, "900 K": 23}, "doping_at_that_power_factor_per_cm3": {"300 K": 2e+20, "600 K": 8e+20, "900 K": 9e+20}, "seebeck_coefficient_at_that_power_factor_microvolt_per_K": {"300 K": 149, "600 K": 117, "900 K": 147}, "gap_of_these_bands_eV": 3.45}, "structure": {"cell": {"a": 4.641, "b": 5.525, "c": 12.885, "alpha": 101.91, "beta": 90.05, "gamma": 90.03}, "sites": [["Ti", "1a", 0, 0, 0], ["Ti", "1e", 0.5, 0.5, 0], ["Ti", "2i", 0.0006, 0.5774, 0.4009], ["Ti", "2i", 0.4835, 0.9136, 0.5986], ["Ti", "2i", 0.4972, 0.2968, 0.1996], ["Sn", "2i", 0.0023, 0.7988, 0.2011], ["O", "2i", 0.1949, 0.3458, 0.4625], ["O", "2i", 0.1959, 0.1449, 0.6542], ["O", "2i", 0.2004, 0.5324, 0.265], ["O", "2i", 0.1998, 0.7443, 0.0555], ["O", "2i", 0.1988, 0.9362, 0.8642], ["O", "2i", 0.3018, 0.2481, 0.0624], ["O", "2i", 0.2985, 0.6488, 0.6614], ["O", "2i", 0.3084, 0.8442, 0.4604], ["O", "2i", 0.3179, 0.0449, 0.2625], ["O", "2i", 0.3171, 0.4443, 0.8607]], "relaxed_in": "r²SCAN", "starting_structure": "a calculated one from the Materials Project"}, "ground_state": {"method": "r²SCAN", "program": "dft", "energy_above_hull_meV_per_atom": 30, "magnetic_order": "none"}, "notes_on_the_results": {"notes": ["The bands are r²SCAN's, corrected by a fit to HSE06's own levels at 37 k-points. Near the edges the fit misses a point that is left out of it by about 4 meV, on average.", "The bands have a gap of 3.45 eV, against a gap of 2.29 eV in r²SCAN with spin–orbit coupling.", "The sums count the calculated bands' states within 1.2 eV of the band edges, with BoltzTraP2's limit on the Fermi function's argument (fd._FD_XMAX) set to 60. For the second set, our script finds the mean squared velocity at each energy in bins of 0.005 meV, on up to eight randomly shifted k-meshes.", "BoltzTraP2 interpolated the bands from 1,234 k-points that symmetry leaves distinct, and misses further points near the edges by about 1 meV. The crystal's lattice planes lie up to 12.6 Å apart, so each k-point near a band edge was put on a line of 16 across the zone, at right angles to those planes. As a check, the sums were repeated with lines of half as many, and with a Fourier series that is smoother from one line to the next, each time with other random shifts. That changes the given tables of Seebeck coefficients and conductivities by 5% or less, with a coefficient's size taken as at least 86 μV/K and at most 500."]}, "run_times": {"this_property": ["r²SCAN+SOC single point with band energies, 7 runs (30 atoms, 32 k-points): from 26 s (bands at 7 k-points) to 68 s (bands at 35 k-points) on 16 vCPUs (AMD EPYC), summing to 6.2 min.", "Gaussian-process model of a hybrid's correction to the bands, 3 runs: 2 to 3 s each on 4 vCPUs (AMD EPYC), summing to 7 s.", "HSE06+SOC single point with band energies, 5 runs (30 atoms, 12 k-points, bands at 6 k-points, light settings): 93 s to 1.8 min each on 32 vCPUs (AMD EPYC), summing to 8.2 min.", "r²SCAN+SOC single point with band energies, 18 runs (30 atoms, 32 k-points, bands at 57 k-points): 52 s to 6.8 min each on 16 vCPUs (Intel Xeon), summing to 41 min.", "BoltzTraP2, band interpolation and Boltzmann transport, 3 runs (30 atoms): from 27 s (25 bands, 618 irreducible k-points) to 67 s (26 bands, 1,234 irreducible k-points) on 4 vCPUs (AMD EPYC), summing to 2.5 min.", "Together these used 17 vCPU-hours."]}}